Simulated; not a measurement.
{"formula": "Pt2Zn3In2", "space_group": "P6_3/mmc", "property": "electric field gradients and quadrupole couplings", "method": {"name": "r²SCAN", "program": "dft", "known_error": "These runs use's own PAW data, which differ from the ground state's."}, "notes": ["The gradients are for atoms at rest. Vzz is the tensor's principal value of largest size. A coupling is the size of eQVzz/h, for the isotope's tabulated quadrupole moment Q (Stone, IAEA, INDC(NDS)-0833, 2021). A site's number counts its element's sites in the structure's order.", "Spin–orbit coupling is left out, which can move the gradients at and beside Pt and In. In our tests it moved some heavy elements' by next to nothing, and Bi's in Bi₂Se₃ by over half."], "caution": "Some of these results are doubtful; see the notes after them.", "structure": {"cell": {"a": 4.345, "c": 15.51}, "sites": [["Pt", "2a", 0, 0, 0], ["Pt", "2c", "1/3", "2/3", 0.25], ["Zn", "2d", "1/3", "2/3", 0.75], ["Zn", "4e", 0, 0, 0.1683], ["In", "4f", "1/3", "2/3", 0.072]], "relaxed_in": "r²SCAN", "starting_structure": "a calculated one, made by putting other elements into a structure from the Materials Project or the Crystallography Open Database and relaxing it with the learned potential PET-OMat"}, "values": {"sites": {"Pt1": {"Vzz_1e21_V_per_m2": -20.5, "asymmetry": 0.0, "Vzz_axis": "along c (towards a neighbouring Zn)"}, "Pt2": {"Vzz_1e21_V_per_m2": 5.88, "asymmetry": 0.0, "Vzz_axis": "along c (towards a neighbouring In)"}, "Zn1": {"Vzz_1e21_V_per_m2": 12.9, "asymmetry": 0.0, "isotope": "67Zn", "quadrupole_coupling_size_MHz": 38.1, "highest_NQR_line_MHz": 11.4}, "Zn2": {"Vzz_1e21_V_per_m2": -5.08, "asymmetry": 0.0, "isotope": "67Zn", "quadrupole_coupling_size_MHz": 15.0, "highest_NQR_line_MHz": 4.5}, "In": {"Vzz_1e21_V_per_m2": -1.77, "asymmetry": 0.0, "isotope": "115In", "quadrupole_coupling_size_MHz": 33.0, "highest_NQR_line_MHz": 5.5}}}, "ground_state": {"method": "r²SCAN", "program": "dft", "energy_above_hull_meV_per_atom": 21, "magnetic_order": "none"}, "notes_on_the_results": {"notes": ["By Löwdin's projections in the DFT code, Pt1's d orbitals hold 9.17 electrons, and dxy + dx²−y² − (dxz + dyz)/2 − dz² is −0.03, with z along the axis of Vzz; Pt2's d orbitals hold 9.31 electrons, and dxy + dx²−y² − (dxz + dyz)/2 − dz² is +0.05, with z along the axis of Vzz. These counts move charge from anions to cations, so they compare only between sites with like neighbours, and to about 0.03 electron. A positive imbalance makes Vzz more positive, but uneven p orbitals, which aren't counted, often outweigh it.", "The gradient at Pt1 and Pt2 is what is left of large parts that cancel.", "At Zn1, Zn2 and In, a coarser mesh of k-points may change the gradient by up to a quarter, or by 0.04 × 10²¹ V/m² where it is small.", "We haven't compared a gradient at Pt1 and Pt2 with measurement, so the known error doesn't cover it."]}, "run_times": {"this_property": ["r²SCAN single point with electric field gradients (14 atoms, 900 k-points): 65 s on 4 vCPUs (Intel Xeon).", "r²SCAN single point with electric field gradients on a coarser k-mesh as a check (14 atoms, 576 k-points): 1.7 min on 4 vCPUs (Intel Xeon).", "r²SCAN single point (14 atoms, 576 k-points): 38 s on 4 vCPUs (AMD EPYC).", "Together these used 14 vCPU-minutes."]}}